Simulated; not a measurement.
{"formula": "Ti2ON2", "space_group": "P1", "property": "electric field gradients and quadrupole couplings", "method": {"name": "r²SCAN", "program": "dft", "known_error": "In our tests on 74 crystals, 83 quadrupole couplings of various elements lay typically 10% from the measured ones, and within 25% four times in five, though small ones can be far off."}, "notes": ["The gradients are for atoms at rest. Vzz is the tensor's principal value of largest size. A coupling is the size of eQVzz/h, for the isotope's tabulated quadrupole moment Q (Stone, IAEA, INDC(NDS)-0833, 2021). A site's number counts its element's sites in the structure's order.", "The remaining notes are on the crystal's structure and ground state.", "The gap in r²SCAN is typically 20 to 30% too narrow, by our tests."], "caution": "Some of these results are doubtful; see the notes after them.", "structure": {"cell": {"a": 8.162, "b": 8.162, "c": 8.163, "alpha": 109.38, "beta": 109.54, "gamma": 109.39}, "sites": [["Ti", "1a", 0, 0, 0], ["Ti", "1a", 0.0048, 0.5053, 0.5223], ["Ti", "1a", 0.0459, 0.2612, 0.8153], ["Ti", "1a", 0.2109, 0.4653, 0.2631], ["Ti", "1a", 0.2533, 0.7122, 0.9797], ["Ti", "1a", 0.2744, 0.2334, 0.486], ["Ti", "1a", 0.3035, 0.0586, 0.7726], ["Ti", "1a", 0.4696, 0.7589, 0.7306], ["Ti", "1a", 0.5138, 0.0252, 0.533], ["Ti", "1a", 0.5182, 0.5325, 0.0354], ["Ti", "1a", 0.5636, 0.2737, 0.3098], ["Ti", "1a", 0.7197, 0.976, 0.2729], ["Ti", "1a", 0.7496, 0.2971, 0.0549], ["Ti", "1a", 0.7665, 0.8131, 0.5611], ["Ti", "1a", 0.8014, 0.5552, 0.7632], ["Ti", "1a", 0.9817, 0.777, 0.2363], ["O", "1a", 0.0209, 0.5646, 0.2904], ["O", "1a", 0.2355, 0.7911, 0.7516], ["O", "1a", 0.2787, 0.2888, 0.745], ["O", "1a", 0.2841, 0.2499, 0.2481], ["O", "1a", 0.4651, 0.9779, 0.2459], ["O", "1a", 0.4681, 0.7416, 0.4686], ["O", "1a", 0.7379, 0.5038, 0.9726], ["O", "1a", 0.9722, 0.0262, 0.2552], ["N", "1a", 0.0054, 0.4684, 0.7447], ["N", "1a", 0.052, 0.0045, 0.7851], ["N", "1a", 0.0622, 0.7906, 0.0337], ["N", "1a", 0.2354, 0.9663, 0.4796], ["N", "1a", 0.2496, 0.4776, 0.5295], ["N", "1a", 0.289, 0.5265, 0.0744], ["N", "1a", 0.4988, 0.2784, 0.0591], ["N", "1a", 0.5166, 0.7489, 0.9794], ["N", "1a", 0.5486, 0.2908, 0.5711], ["N", "1a", 0.5613, 0.0549, 0.7946], ["N", "1a", 0.736, 0.7817, 0.7929], ["N", "1a", 0.7498, 0.7421, 0.2931], ["N", "1a", 0.7765, 0.553, 0.5081], ["N", "1a", 0.7836, 0.0637, 0.558], ["N", "1a", 0.789, 0.2416, 0.2859], ["N", "1a", 0.9657, 0.2423, 0.0126]], "relaxed_in": "r²SCAN", "starting_structure": "a calculated one from the Materials Project"}, "values": {"sites": {"Ti1": {"Vzz_1e21_V_per_m2": 3.91, "asymmetry": 0.59, "isotope": "49Ti", "quadrupole_coupling_size_MHz": 23.4, "highest_NQR_line_MHz": 4.83}, "Ti2": {"Vzz_1e21_V_per_m2": 4.55, "asymmetry": 0.37, "isotope": "49Ti", "quadrupole_coupling_size_MHz": 27.2, "highest_NQR_line_MHz": 5.75}, "Ti3": {"Vzz_1e21_V_per_m2": 4.89, "asymmetry": 0.6, "isotope": "49Ti", "quadrupole_coupling_size_MHz": 29.2, "highest_NQR_line_MHz": 6.02}, "Ti4": {"Vzz_1e21_V_per_m2": -6.41, "asymmetry": 0.58, "isotope": "49Ti", "quadrupole_coupling_size_MHz": 38.3, "highest_NQR_line_MHz": 7.91}, "Ti5": {"Vzz_1e21_V_per_m2": -5.38, "asymmetry": 0.9, "isotope": "49Ti", "quadrupole_coupling_size_MHz": 32.1, "highest_NQR_line_MHz": 6.28}, "Ti6": {"Vzz_1e21_V_per_m2": -5.16, "asymmetry": 0.6, "isotope": "49Ti", "quadrupole_coupling_size_MHz": 30.8, "highest_NQR_line_MHz": 6.35}, "Ti7": {"Vzz_1e21_V_per_m2": -4.13, "asymmetry": 0.62, "isotope": "49Ti", "quadrupole_coupling_size_MHz": 24.7, "highest_NQR_line_MHz": 5.08}, "Ti8": {"Vzz_1e21_V_per_m2": -2.6, "asymmetry": 0.95, "isotope": "49Ti", "quadrupole_coupling_size_MHz": 15.5, "highest_NQR_line_MHz": 3.0}, "Ti9": {"Vzz_1e21_V_per_m2": 4.52, "asymmetry": 0.4, "isotope": "49Ti", "quadrupole_coupling_size_MHz": 27.0, "highest_NQR_line_MHz": 5.68}, "Ti10": {"Vzz_1e21_V_per_m2": 4.66, "asymmetry": 0.29, "isotope": "49Ti", "quadrupole_coupling_size_MHz": 27.8, "highest_NQR_line_MHz": 5.91}, "Ti11": {"Vzz_1e21_V_per_m2": -3.6, "asymmetry": 0.91, "isotope": "49Ti", "quadrupole_coupling_size_MHz": 21.5, "highest_NQR_line_MHz": 4.2}, "Ti12": {"Vzz_1e21_V_per_m2": -4.45, "asymmetry": 0.52, "isotope": "49Ti", "quadrupole_coupling_size_MHz": 26.6, "highest_NQR_line_MHz": 5.53}, "Ti13": {"Vzz_1e21_V_per_m2": 3.95, "asymmetry": 0.93, "isotope": "49Ti", "quadrupole_coupling_size_MHz": 23.6, "highest_NQR_line_MHz": 4.59}, "Ti14": {"Vzz_1e21_V_per_m2": 5.09, "asymmetry": 0.88, "isotope": "49Ti", "quadrupole_coupling_size_MHz": 30.4, "highest_NQR_line_MHz": 5.98}, "Ti15": {"Vzz_1e21_V_per_m2": -4.19, "asymmetry": 0.05, "isotope": "49Ti", "quadrupole_coupling_size_MHz": 25.0, "highest_NQR_line_MHz": 5.36}, "Ti16": {"Vzz_1e21_V_per_m2": -2.49, "asymmetry": 0.86, "isotope": "49Ti", "quadrupole_coupling_size_MHz": 14.9, "highest_NQR_line_MHz": 2.94}, "O1": {"Vzz_1e21_V_per_m2": -1.8, "asymmetry": 0.97, "isotope": "17O", "quadrupole_coupling_size_MHz": 1.11, "highest_NQR_line_MHz": 0.296}, "O2": {"Vzz_1e21_V_per_m2": -2.27, "asymmetry": 0.86, "isotope": "17O", "quadrupole_coupling_size_MHz": 1.4, "highest_NQR_line_MHz": 0.38}, "O3": {"Vzz_1e21_V_per_m2": 2.09, "asymmetry": 0.71, "isotope": "17O", "quadrupole_coupling_size_MHz": 1.29, "highest_NQR_line_MHz": 0.359}, "O4": {"Vzz_1e21_V_per_m2": 1.91, "asymmetry": 0.97, "isotope": "17O", "quadrupole_coupling_size_MHz": 1.18, "highest_NQR_line_MHz": 0.314}, "O5": {"Vzz_1e21_V_per_m2": 1.98, "asymmetry": 0.59, "isotope": "17O", "quadrupole_coupling_size_MHz": 1.23, "highest_NQR_line_MHz": 0.348}, "O6": {"Vzz_1e21_V_per_m2": -2.3, "asymmetry": 0.96, "isotope": "17O", "quadrupole_coupling_size_MHz": 1.42, "highest_NQR_line_MHz": 0.379}, "O7": {"Vzz_1e21_V_per_m2": 1.95, "asymmetry": 0.99, "isotope": "17O", "quadrupole_coupling_size_MHz": 1.2, "highest_NQR_line_MHz": 0.319}, "O8": {"Vzz_1e21_V_per_m2": 2.14, "asymmetry": 0.97, "isotope": "17O", "quadrupole_coupling_size_MHz": 1.33, "highest_NQR_line_MHz": 0.352}, "N1": {"Vzz_1e21_V_per_m2": 1.46, "asymmetry": 0.75, "Vzz_axis": "at 80° to its shortest bond (to Ti)", "isotope": "14N", "quadrupole_coupling_size_MHz": 0.721, "highest_NQR_line_MHz": 0.677}, "N2": {"Vzz_1e21_V_per_m2": 1.13, "asymmetry": 0.85, "Vzz_axis": "at 78° to its shortest bond (to Ti)", "isotope": "14N", "quadrupole_coupling_size_MHz": 0.559, "highest_NQR_line_MHz": 0.539}, "N3": {"Vzz_1e21_V_per_m2": 0.59, "asymmetry": 0.9, "Vzz_axis": "at 26° to its shortest bond (to Ti)", "isotope": "14N", "quadrupole_coupling_size_MHz": 0.292, "highest_NQR_line_MHz": 0.285}, "N4": {"Vzz_1e21_V_per_m2": 1.11, "asymmetry": 0.92, "Vzz_axis": "at 61° to its shortest bond (to Ti)", "isotope": "14N", "quadrupole_coupling_size_MHz": 0.549, "highest_NQR_line_MHz": 0.537}, "N5": {"Vzz_1e21_V_per_m2": 0.84, "asymmetry": 0.72, "Vzz_axis": "at 22° to its shortest bond (to Ti)", "isotope": "14N", "quadrupole_coupling_size_MHz": 0.417, "highest_NQR_line_MHz": 0.388}, "N6": {"Vzz_1e21_V_per_m2": -0.92, "asymmetry": 0.82, "Vzz_axis": "at 69° to its shortest bond (to Ti)", "isotope": "14N", "quadrupole_coupling_size_MHz": 0.453, "highest_NQR_line_MHz": 0.432}, "N7": {"Vzz_1e21_V_per_m2": 1.13, "asymmetry": 0.46, "Vzz_axis": "at 67° to its shortest bond (to Ti)", "isotope": "14N", "quadrupole_coupling_size_MHz": 0.561, "highest_NQR_line_MHz": 0.485}, "N8": {"Vzz_1e21_V_per_m2": 1.24, "asymmetry": 0.95, "Vzz_axis": "at 56° to its shortest bond (to Ti)", "isotope": "14N", "quadrupole_coupling_size_MHz": 0.614, "highest_NQR_line_MHz": 0.606}, "N9": {"Vzz_1e21_V_per_m2": -0.64, "asymmetry": 0.77, "Vzz_axis": "at 78° to its shortest bond (to Ti)", "isotope": "14N", "quadrupole_coupling_size_MHz": 0.319, "highest_NQR_line_MHz": 0.3}, "N10": {"Vzz_1e21_V_per_m2": -1.24, "asymmetry": 0.79, "Vzz_axis": "at 23° to its shortest bond (to Ti)", "isotope": "14N", "quadrupole_coupling_size_MHz": 0.614, "highest_NQR_line_MHz": 0.582}, "N11": {"Vzz_1e21_V_per_m2": -1.45, "asymmetry": 0.75, "Vzz_axis": "at 14° to its shortest bond (to Ti)", "isotope": "14N", "quadrupole_coupling_size_MHz": 0.718, "highest_NQR_line_MHz": 0.672}, "N12": {"Vzz_1e21_V_per_m2": -1.2, "asymmetry": 0.82, "Vzz_axis": "at 20° to its shortest bond (to Ti)", "isotope": "14N", "quadrupole_coupling_size_MHz": 0.595, "highest_NQR_line_MHz": 0.569}, "N13": {"Vzz_1e21_V_per_m2": 0.93, "asymmetry": 0.38, "Vzz_axis": "at 33° to its shortest bond (to Ti)", "isotope": "14N", "quadrupole_coupling_size_MHz": 0.46, "highest_NQR_line_MHz": 0.389}, "N14": {"Vzz_1e21_V_per_m2": 1.17, "asymmetry": 0.8, "Vzz_axis": "at 28° to its shortest bond (to Ti)", "isotope": "14N", "quadrupole_coupling_size_MHz": 0.576, "highest_NQR_line_MHz": 0.547}, "N15": {"Vzz_1e21_V_per_m2": 1.07, "asymmetry": 0.68, "Vzz_axis": "at 73° to its shortest bond (to Ti)", "isotope": "14N", "quadrupole_coupling_size_MHz": 0.53, "highest_NQR_line_MHz": 0.488}, "N16": {"Vzz_1e21_V_per_m2": -1.1, "asymmetry": 1.0, "isotope": "14N", "quadrupole_coupling_size_MHz": 0.543, "highest_NQR_line_MHz": 0.543}}}, "ground_state": {"method": "r²SCAN", "program": "dft", "energy_above_hull_meV_per_atom": 61, "magnetic_order": "none"}, "notes_on_the_results": {"notes": ["By Löwdin's projections, N1's p orbital along the axis of Vzz holds 1.37 electrons, and the two across it 1.41 each on average; N10's p orbital along the axis of Vzz holds 1.42 electrons, and the two across it 1.39 each on average; N11's p orbital along the axis of Vzz holds 1.43 electrons, and the two across it 1.39 each on average. These counts move charge from anions to cations, so they compare only between sites with like neighbours, and to about 0.03 electron. In our tests an imbalance of under 0.2 electron followed the gradient poorly.", "Where the asymmetry is near 1, Vzz's sign and axis say little."]}, "run_times": {"this_property": ["r²SCAN single point with electric field gradients (40 atoms, 96 k-points): 45 s on 16 vCPUs (AMD EPYC).", "r²SCAN single point (40 atoms, 96 k-points): 61 s on 16 vCPUs (AMD EPYC).", "Together these used 28 vCPU-minutes."]}}